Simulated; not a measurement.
{"formula": "C2H9NO6P2", "space_group": "P-1", "property": "relaxed structure and formation energy", "method": {"name": "r²SCAN+rVV10", "program": "dft", "known_error": "On molecular and organic crystals with hydrogen in our tests, none with a Hubbard U, it put 14 formation energies 0.1 eV per atom below their measured enthalpies, and made volumes 5% too small, on average. Its competing phases and elements may have used one too. Put on one zero, their energies agreed within 0.13 meV per atom in nine of ten, but about one magnetic run in fifty ended in another state."}, "notes": ["The hull is built from a list of measured and predicted phases of these elements, in the same method. Most of those were relaxed by a learned potential and then loosely by DFT, which in a few left the potential's cell as it was.", "The formation energy leaves out zero-point energy, which matters with so much hydrogen, and in our tests those of compounds rich in N–H bonds lay 0.06 to 0.19 eV per atom below their measured enthalpies.", "An organic compound can lie far above the hull and still keep, since its bonds change only over high barriers.", "The groups are judged by their atoms' distances, and leave out bonds to metals.", "A label such as C1 counts that element's sites, in the structure's order.", "The formation energy is relative to graphite, H₂ molecules, black P (measured enthalpies usually start from red P or else from white P, which lies higher), O₂ molecules and N₂ molecules.", "Our list of phases has no other structure of this formula, so none was compared.", "The gap in r²SCAN+rVV10 is typically 20 to 30% too narrow, by our tests."], "values": {"formation_energy_eV_per_atom": -1.07, "energy_above_hull_meV_per_atom": 76, "cohesive_energy_eV_per_atom": 4.34, "band_gap_eV": 6.35, "gap_is_direct": false, "least_direct_gap_eV": 6.42, "density_g_per_cm3": 1.96, "volume_Å3_per_atom": 8.69, "magnetic_order": "none", "covalent_groups_of_non_metals_per_formula_unit": {"C2H9NO6P2": 1}, "dimensions_of_bonding": 2, "is_polar": false, "nearest_neighbours_Å": {"H–N": 1.03, "H–O": 1.03, "C–H": 1.09, "C–N": 1.5, "P–O": 1.5}, "neighbours": {"C1": "3 H at 1.09 Å and 1 C at 1.53 Å", "C2": "1 N at 1.50 Å, 1 C at 1.53 Å (N–C–C 108°) and 2 P at 1.84 and 1.85 Å", "H1 and H2": "2 O at 1.20 Å (180° apart)", "H3": "1 N at 1.03 Å, facing 1 O at 2.31 Å (N–H···O 136°)", "H4, H5 and H8": "1 C at 1.09 Å", "H6": "1 N at 1.03 Å, facing 1 O at 2.04 Å (N–H···O 137°)", "H7": "1 N at 1.04 Å, facing 1 O at 1.76 Å (N–H···O 162°)", "H9": "1 O at 1.03 Å, facing 1 O at 1.48 Å (O–H···O 176°)", "H10": "2 O at 1.08 and 1.35 Å (178° apart)", "P1 and P2": "3 O at 1.50 to 1.56 Å and 1 C at 1.84 to 1.85 Å", "O1, O2 and O5": "1 H at 1.08 to 1.20 Å and 1 P at 1.53 Å", "O3": "1 H at 1.03 Å and 1 P at 1.56 Å", "O4 and O6": "1 H at 1.35 to 1.48 Å and 1 P at 1.50 to 1.52 Å", "N": "3 H (2 at 1.03 and 1 at 1.04 Å) and 1 C at 1.50 Å"}, "lowest_mixture_of_other_formulas": [{"formula": "CH5PO3", "space_group": "P2_1/c", "share_of_atoms": 0.5, "formation_energy_eV_per_atom": -1.091, "structure_is_from": "the Materials Project"}, {"formula": "(NH4)4P4O12", "space_group": "Cmce", "share_of_atoms": 0.45, "formation_energy_eV_per_atom": -1.334, "structure_is_from": "the Materials Project"}, {"formula": "C", "share_of_atoms": 0.05}], "energy_above_that_mixture_meV_per_atom": 76}, "measured": ["Measured at an unlisted temperature: a = 5.567 Å, b = 5.902 Å, c = 11.385 Å, α = 82.33°, β = 82.15° and γ = 78.15° (Tsaryk et al., Acta Crystallographica E, 2011; COD 2230720). The relaxed volume is 3.5% smaller. In the measured cell, the relaxed fractional coordinates put every atom but H within 0.13 Å of its measured place, and every H within 0.29 Å. A measured place of H is often rough, above all where it was found with X-rays, which hardly see H and put it too near the atom that it is bonded to.", "Measured: volume 9.01 Å³/atom (296 K, diffraction)."], "structure": {"cell": {"a": 5.51, "b": 5.865, "c": 11.196, "alpha": 83.16, "beta": 82.23, "gamma": 76.93}, "sites": [["C", "2i", 0.1104, 0.8265, 0.6396], ["C", "2i", 0.2004, 0.6448, 0.7425], ["H", "1a", 0, 0, 0], ["H", "1e", 0.5, 0.5, 0], ["H", "2i", 0.0352, 0.3953, 0.8621], ["H", "2i", 0.0524, 0.0443, 0.3267], ["H", "2i", 0.0585, 0.7421, 0.5678], ["H", "2i", 0.0633, 0.5517, 0.2752], ["H", "2i", 0.1695, 0.3561, 0.1774], ["H", "2i", 0.2585, 0.9181, 0.6023], ["H", "2i", 0.338, 0.3536, 0.5138], ["H", "2i", 0.4543, 0.9288, 0.1956], ["P", "2i", 0.2852, 0.7785, 0.8684], ["P", "2i", 0.4631, 0.4199, 0.6812], ["O", "2i", 0.075, 0.9924, 0.8942], ["O", "2i", 0.2933, 0.5894, 0.9749], ["O", "2i", 0.3391, 0.2846, 0.6029], ["O", "2i", 0.3368, 0.4668, 0.3889], ["O", "2i", 0.4427, 0.7457, 0.2108], ["O", "2i", 0.4624, 0.1579, 0.1742], ["N", "2i", 0.0091, 0.4772, 0.2073]], "relaxed_in": "r²SCAN+rVV10", "before_relaxation": {"source": "a measured one from the Crystallography Open Database", "space_group": "P-1", "cell": {"a": 5.567, "b": 5.902, "c": 11.385, "alpha": 82.33, "beta": 82.15, "gamma": 78.15}, "sites": [["C", "2i", 0.1069, 0.8297, 0.6441], ["C", "2i", 0.1979, 0.6433, 0.7439], ["H", "1a", 0, 0, 0], ["H", "1e", 0.5, 0.5, 0], ["H", "2i", 0.03, 0.409, 0.842], ["H", "2i", 0.0464, 0.0765, 0.327], ["H", "2i", 0.0827, 0.7556, 0.5776], ["H", "2i", 0.086, 0.525, 0.263], ["H", "2i", 0.151, 0.398, 0.184], ["H", "2i", 0.2276, 0.9265, 0.6191], ["H", "2i", 0.337, 0.367, 0.534], ["H", "2i", 0.469, 0.879, 0.199], ["P", "2i", 0.2798, 0.7733, 0.8676], ["P", "2i", 0.4512, 0.4274, 0.6811], ["O", "2i", 0.0723, 0.9792, 0.8914], ["O", "2i", 0.2923, 0.5865, 0.9724], ["O", "2i", 0.3269, 0.3051, 0.6024], ["O", "2i", 0.353, 0.4508, 0.3848], ["O", "2i", 0.4562, 0.7366, 0.2162], ["O", "2i", 0.474, 0.1555, 0.1732], ["N", "2i", 0.0104, 0.4808, 0.2072]]}}, "notes_on_the_results": {"notes": ["DFT reaches this structure both by itself and after a learned potential has taken the relaxation's first steps. No distortion of lower symmetry was looked for, except any that an order of spins or orbitals brings, so the crystal may be unstable against one.", "The strongest bonds, judged by their lengths, form layers, and the shortest contact between those is H–O at 1.48 Å. Between atoms other than H it is O–O at 2.51 Å.", "The relaxed crystal is itself among the listed phases, and the Materials Project or the COD lists a sample in its space group.", "No moments survive from a start with parallel spins.", "The band gap is indirect, from the zone-boundary point k = (0, 0.5, 0.5) to Γ. The least direct gap lies at Γ. Here k is in the reciprocal axes of the conventional cell."]}, "run_times": {"relaxation_and_ground_state": ["The learned potential PET-MAD, first guess at the structure, which DFT may not use (40 atoms): 30 s on 4 vCPUs (AMD EPYC).", "r²SCAN+rVV10 single point, 2 runs (40 atoms, 32 k-points, spin-polarised): 10 to 11 s each on 16 vCPUs (AMD EPYC).", "r²SCAN+rVV10 relaxation, 4 runs (40 atoms): from 7 s (24 k-points, 3 steps) to 30 s (32 k-points, 12 steps) on 16 vCPUs (AMD EPYC), summing to 78 s.", "r²SCAN+rVV10 single point with band energies, 2 runs (40 atoms, 32 k-points): 15 s (bands at 29 k-points) and 30 s (bands at 134 k-points) on 16 vCPUs (AMD EPYC).", "Together these used 40 vCPU-minutes."]}}